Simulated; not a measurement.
{"material": "amorphous SiO₂/largely crystalline HfO₂ with an oxide layer of 75% Li and 25% Mo", "family": "dipole layers between amorphous silica and largely crystalline hafnia", "design": {"dopant": "Mo", "codopant": "Li", "share": 75}, "added_cations_1e14_per_cm2": {"Li": 5.44, "Mo": 1.81}, "method": "Learned potentials made this structure. NEP89 quenched the two films, and PET-MAD relaxed them, and then, with every mass set to 25 u, melted the middle of the stack at 5000 K, held it at 3200 K for 4.5 ps, cooled it to 1400 K in 9 ps and then to 100 K, and relaxed it. r²SCAN at 500 eV (PAW, Γ point, dipole correction) then relaxed it for up to 12 steps, towards 0.12 eV/Å. Atoms tagged 0 stayed where the potentials put them, and those tagged 2 moved as one body. The undoped stacks' and crystalline oxides' values were calculated beforehand in the DFT code, with the same PAW files. A threshold shift is the vacuum step of a blank, which is the same stack with a layer of HfO₂, less this stack's.", "check_against_measurements": "This method missed its check: for six elements, differences between mean shifts were 0.32 V off, where 0.25 was allowed and predicting no change gives 0.44. That supports a large change's direction, and not its size. The other quantities are unchecked. No measured shift was compared for Li. No measured shift was compared for Mo.", "limits": "There is no silicon channel, gate metal or fixed charge, and the layer was put at the interface by hand. The potentials have no explicit long-range electrostatics. PET-MAD's energies favour large dipoles more than r²SCAN's do, so it probably exaggerates differences between layers. The slab's free faces can set its gap. The melt's height is fixed by an assumed volume for each oxide, which the added thickness mostly repeats.", "note": "This is one small glass. Its step scatters from glass to glass by 0.6 to 1.2 V, depending on the layer, so only the mean of many is a prediction. A state's shares are as the DFT code divides it among the atoms, and another division would give other shares.", "zero_of_the_shifts": "The blank only adds HfO₂ to HfO₂, which should shift nothing, yet its vacuum step lies 0.26 ± 0.05 V from that of the stack with no layer, for an unknown cause. So the zero of these shifts is unsure by about that much, and those from the blank were mostly more negative than the measured ones.", "threshold_shift_of_all_cells_V": {"mean": -0.818, "standard_error": 0.082, "cells": 128, "mean_from_the_stack_with_no_layer": -0.553}, "r2SCAN": {"vacuum_step_hafnia_less_silica_eV": -0.39, "slab_gap_eV": 3.335, "highest_filled_state_shares": {"O": 0.94, "Si": 0.0, "Hf": 0.06, "Mo": 0.0, "Li": 0.0}, "lowest_empty_state_shares": {"O": 0.38, "Si": 0.0, "Hf": 0.06, "Mo": 0.54, "Li": 0.02}, "threshold_shift_V": -0.701, "largest_force_left_eV_per_angstrom": 0.092, "dopants": {"Li": {"effective_coordination_number": 3.34, "oxygen_bond_angstrom": 1.98, "share_of_its_oxygens_on_Si": 0.17, "share_of_its_oxygens_on_Hf": 0.78}, "Mo": {"effective_coordination_number": 3.91, "oxygen_bond_angstrom": 1.784, "share_of_its_oxygens_on_Si": 0.0, "share_of_its_oxygens_on_Hf": 0.67}}, "Si_O_Si_bridges": 47, "oxygens_on_one_Si": 2, "O_O_bonds": 0}, "structure_from_the_learned_potentials": {"cell_angstrom": [10.5, 10.5, 29.0], "elements": "O O O Si O O Si Si O O O O O O Si O O Si Si O O O Si O O Si Si Si Si O O O Si Si O O O O O O O O O Si O Si O O O O O O Si Si Si O Si O Si O Si O O Si O Si Si O O O O O O O Hf Hf O O O Hf O O O Hf O Hf Hf O O O O Hf O Hf O O Hf O Hf O Hf O O Hf O Hf O O O O O O Hf O O O O Hf Hf Hf O O O O O Hf O Hf O O O Hf Hf Hf O O Hf O Hf O O O O O O Mo O Li O O O O Mo Li Li Li Li O O Li O", "tags": "01010100010011000111100111110000001010000111001100110011100000001111001121211112211112222111111121111222212212222111221122211112121121122122112111111111111111111", "positions_angstrom": [[1.491, 1.993, 9.067], [2.135, 4.252, 10.409], [9.067, 2.102, 5.561], [4.932, 8.473, 12.071], [9.126, 8.83, 7.719], [2.56, 3.224, 12.715], [10.117, 4.784, 8.443], [3.852, 3.66, 6.73], [1.049, 8.034, 7.786], [4.925, 8.482, 10.455], [8.272, 7.332, 5.719], [5.706, 0.946, 8.288], [7.422, 2.166, 9.964], [0.432, 10.071, 9.424], [5.2, 6.271, 7.345], [8.322, 10.027, 5.524], [3.523, 3.583, 8.29], [0.787, 0.97, 10.156], [1.937, 4.544, 11.992], [0.382, 4.534, 12.427], [8.648, 8.891, 11.996], [2.605, 4.09, 5.818], [10.39, 8.672, 8.722], [1.779, 0.871, 11.493], [9.038, 6.3, 11.917], [8.459, 2.126, 11.209], [7.489, 9.951, 11.651], [9.54, 4.806, 11.578], [1.323, 4.971, 6.193], [8.034, 4.657, 5.915], [4.728, 7.453, 6.339], [4.507, 6.543, 8.792], [7.152, 0.854, 9.039], [3.943, 8.838, 6.635], [2.49, 7.569, 10.277], [4.949, 4.838, 6.641], [9.935, 4.71, 10.017], [9.481, 3.463, 7.739], [6.614, 1.457, 5.842], [8.233, 0.871, 7.82], [0.058, 4.29, 5.453], [7.318, 10.077, 10.035], [3.975, 1.322, 13.275], [3.84, 7.865, 9.425], [1.112, 4.947, 7.821], [1.286, 8.006, 6.173], [9.918, 1.641, 10.722], [3.726, 2.208, 10.588], [4.82, 10.1, 6.208], [6.773, 6.34, 7.606], [8.506, 3.588, 11.907], [9.914, 7.748, 9.947], [9.26, 3.594, 6.122], [5.319, 1.043, 6.698], [2.726, 3.006, 9.535], [2.543, 5.998, 12.382], [3.047, 1.794, 12.025], [9.29, 6.03, 7.804], [9.034, 8.709, 6.094], [0.013, 8.662, 5.445], [8.076, 6.075, 6.722], [2.578, 8.879, 5.785], [1.52, 6.485, 5.696], [8.101, 0.973, 6.198], [6.04, 9.678, 12.399], [2.241, 7.541, 11.893], [9.704, 7.737, 11.547], [0.694, 7.922, 12.194], [3.565, 8.89, 8.214], [4.25, 2.17, 6.302], [3.342, 8.585, 12.531], [7.851, 0.96, 12.212], [6.866, 5.379, 22.849], [2.139, 3.838, 15.24], [4.153, 5.616, 22.948], [2.43, 5.481, 16.555], [2.128, 3.428, 19.481], [10.233, 8.441, 14.811], [10.418, 7.48, 19.635], [4.27, 1.713, 22.988], [8.177, 0.264, 22.99], [8.78, 9.09, 17.656], [6.181, 3.442, 19.4], [2.077, 1.673, 18.511], [9.206, 3.396, 15.238], [6.935, 7.306, 22.162], [1.371, 3.572, 21.379], [5.232, 7.329, 23.381], [10.451, 3.496, 22.968], [3.487, 8.657, 17.942], [7.228, 5.31, 14.061], [10.287, 5.459, 18.693], [8.03, 9.928, 15.426], [6.863, 8.978, 16.736], [8.293, 1.347, 20.659], [0.632, 4.323, 17.18], [9.528, 9.087, 22.784], [3.429, 9.567, 20.8], [4.812, 9.462, 19.241], [1.213, 6.731, 17.52], [9.009, 2.012, 18.911], [7.994, 8.065, 23.555], [8.28, 6.189, 21.017], [9.144, 5.116, 22.542], [5.661, 1.963, 21.555], [0.541, 2.696, 15.987], [2.684, 2.123, 21.906], [4.864, 5.403, 21.134], [1.454, 10.419, 19.398], [2.299, 5.029, 22.385], [2.948, 0.005, 23.148], [8.453, 9.02, 21.073], [6.355, 3.885, 21.4], [6.293, 0.294, 19.532], [4.779, 2.542, 16.628], [7.678, 1.685, 17.492], [10.227, 6.776, 23.028], [4.143, 8.943, 22.618], [5.232, 6.238, 14.477], [3.802, 2.721, 14.968], [4.601, 3.664, 23.463], [5.461, 0.024, 23.108], [7.988, 3.303, 22.447], [6.022, 7.434, 15.864], [10.305, 0.814, 15.241], [8.457, 7.852, 19.249], [3.453, 6.634, 15.303], [9.355, 1.808, 22.325], [0.12, 1.767, 17.768], [0.176, 0.358, 22.935], [2.428, 6.968, 19.997], [5.768, 1.834, 18.177], [6.797, 0.123, 21.482], [1.634, 8.336, 18.712], [6.854, 4.356, 16.599], [2.847, 7.356, 22.844], [1.657, 0.227, 21.414], [3.932, 5.428, 17.755], [1.263, 6.834, 21.636], [5.768, 8.777, 21.215], [0.297, 1.837, 20.78], [0.138, 5.162, 20.875], [0.805, 8.803, 21.751], [2.323, 1.6, 16.446], [9.164, 3.854, 19.174], [7.453, 3.877, 15.063], [6.726, 2.325, 14.523], [3.554, 10.279, 16.762], [0.816, 9.423, 17.056], [6.419, 8.159, 18.651], [5.464, 7.139, 12.746], [5.466, 10.28, 17.101], [9.932, 9.656, 15.934], [5.745, 4.831, 18.063], [8.042, 1.269, 15.563], [3.555, 5.471, 19.614], [4.468, 7.211, 17.101], [8.646, 6.281, 18.099], [4.804, 4.293, 14.452], [5.965, 1.072, 13.282], [3.918, 0.929, 18.796]]}, "structure_after_r2SCAN": {"cell_angstrom": [10.5, 10.5, 29.0], "elements": "O O O Si O O Si Si O O O O O O Si O O Si Si O O O Si O O Si Si Si Si O O O Si Si O O O O O O O O O Si O Si O O O O O O Si Si Si O Si O Si O Si O O Si O Si Si O O O O O O O Hf Hf O O O Hf O O O Hf O Hf Hf O O O O Hf O Hf O O Hf O Hf O Hf O O Hf O Hf O O O O O O Hf O O O O Hf Hf Hf O O O O O Hf O Hf O O O Hf Hf Hf O O Hf O Hf O O O O O O Mo O Li O O O O Mo Li Li Li Li O O Li O", "tags": "01010100010011000111100111110000001010000111001100110011100000001111001121211112211112222111111121111222212212222111221122211112121121122122112111111111111111111", "positions_angstrom": [[1.491, 1.993, 9.067], [2.143, 4.243, 10.384], [9.067, 2.102, 5.561], [4.945, 8.397, 12.065], [9.126, 8.83, 7.719], [2.545, 3.165, 12.658], [10.117, 4.784, 8.443], [3.852, 3.66, 6.73], [1.049, 8.034, 7.786], [4.923, 8.479, 10.448], [8.272, 7.332, 5.719], [5.706, 0.946, 8.288], [7.409, 2.167, 9.96], [0.415, 10.08, 9.384], [5.2, 6.271, 7.345], [8.322, 10.027, 5.524], [3.523, 3.583, 8.29], [0.765, 0.968, 10.132], [1.941, 4.504, 11.97], [0.389, 4.529, 12.401], [8.683, 8.892, 11.97], [2.605, 4.09, 5.818], [10.39, 8.672, 8.722], [1.746, 0.824, 11.456], [9.03, 6.286, 11.91], [8.446, 2.108, 11.207], [7.497, 9.924, 11.645], [9.535, 4.793, 11.576], [1.323, 4.971, 6.193], [8.034, 4.657, 5.915], [4.728, 7.453, 6.339], [4.507, 6.543, 8.792], [7.152, 0.854, 9.039], [3.943, 8.838, 6.635], [2.492, 7.553, 10.271], [4.949, 4.838, 6.641], [9.928, 4.705, 10.011], [9.481, 3.463, 7.739], [6.614, 1.457, 5.842], [8.233, 0.871, 7.82], [0.058, 4.29, 5.453], [7.313, 10.072, 10.027], [3.901, 1.188, 13.231], [3.838, 7.862, 9.427], [1.112, 4.947, 7.821], [1.286, 8.006, 6.173], [9.899, 1.636, 10.692], [3.716, 2.16, 10.562], [4.82, 10.1, 6.208], [6.773, 6.34, 7.606], [8.51, 3.568, 11.899], [9.938, 7.742, 9.948], [9.26, 3.594, 6.122], [5.319, 1.043, 6.698], [2.73, 2.99, 9.53], [2.584, 5.949, 12.352], [3.019, 1.732, 11.988], [9.29, 6.03, 7.804], [9.034, 8.709, 6.094], [0.013, 8.662, 5.445], [8.076, 6.075, 6.722], [2.578, 8.879, 5.785], [1.52, 6.485, 5.696], [8.101, 0.973, 6.198], [6.064, 9.593, 12.4], [2.258, 7.5, 11.89], [9.719, 7.714, 11.552], [0.712, 7.866, 12.191], [3.565, 8.89, 8.214], [4.25, 2.17, 6.302], [3.354, 8.545, 12.525], [7.843, 0.935, 12.196], [6.615, 5.051, 22.808], [1.924, 3.572, 15.164], [3.903, 5.288, 22.908], [2.147, 5.256, 16.428], [1.921, 3.104, 19.456], [10.044, 8.233, 14.7], [10.168, 7.178, 19.599], [4.019, 1.386, 22.947], [7.927, -0.063, 22.95], [8.551, 8.74, 17.599], [5.918, 3.118, 19.351], [1.901, 1.374, 18.45], [9.092, 3.256, 15.14], [6.684, 6.979, 22.122], [1.121, 3.244, 21.339], [4.981, 7.001, 23.341], [10.2, 3.169, 22.927], [3.236, 8.352, 17.894], [6.996, 5.098, 14.032], [10.078, 5.156, 18.66], [7.786, 9.594, 15.372], [6.635, 8.636, 16.701], [8.03, 1.035, 20.621], [0.453, 4.042, 17.148], [9.277, 8.759, 22.743], [3.166, 9.22, 20.751], [4.57, 9.111, 19.211], [0.935, 6.482, 17.429], [8.878, 1.668, 18.913], [7.743, 7.737, 23.514], [8.03, 5.862, 20.977], [8.893, 4.788, 22.502], [5.41, 1.635, 21.514], [0.338, 2.44, 15.946], [2.433, 1.795, 21.866], [4.613, 5.076, 21.093], [1.229, 10.132, 19.345], [2.049, 4.701, 22.345], [2.698, -0.322, 23.107], [8.202, 8.692, 21.033], [6.105, 3.557, 21.36], [6.04, -0.055, 19.498], [4.647, 2.259, 16.616], [7.524, 1.323, 17.509], [9.976, 6.448, 22.988], [3.892, 8.615, 22.577], [4.989, 6.024, 14.381], [3.627, 2.481, 14.998], [4.35, 3.336, 23.422], [5.211, -0.304, 23.068], [7.738, 2.976, 22.406], [5.766, 7.1, 15.83], [10.002, 0.578, 15.241], [8.21, 7.516, 19.208], [3.199, 6.422, 15.18], [9.104, 1.48, 22.284], [-0.042, 1.488, 17.715], [-0.075, 0.031, 22.895], [2.146, 6.601, 19.923], [5.602, 1.488, 18.159], [6.547, -0.204, 21.442], [1.382, 8.036, 18.67], [6.758, 4.073, 16.599], [2.596, 7.029, 22.803], [1.406, -0.101, 21.374], [3.636, 5.133, 17.624], [1.012, 6.506, 21.596], [5.517, 8.45, 21.174], [0.03, 1.513, 20.728], [-0.111, 4.833, 20.83], [0.554, 8.475, 21.71], [2.164, 1.364, 16.383], [8.983, 3.514, 19.124], [7.317, 3.677, 15.032], [6.612, 2.107, 14.51], [3.374, 10.013, 16.767], [0.542, 9.134, 17.013], [6.182, 7.825, 18.61], [5.411, 7.021, 12.693], [5.271, 9.95, 17.036], [9.681, 9.382, 15.877], [5.432, 4.446, 17.934], [7.808, 0.958, 15.584], [3.277, 5.106, 19.525], [4.188, 6.933, 17.009], [8.427, 5.944, 18.071], [4.603, 4.077, 14.498], [5.859, 0.928, 13.292], [3.714, 0.582, 18.708]]}, "run_times": ["melt and quench of 2 cells with the learned potential PET-MAD, 64 runs (161 atoms): 2,026 to 5,312 s each on 4 vCPUs (AMD EPYC, Intel Xeon).", "r²SCAN relaxation, 128 runs (161 atoms): 101 to 1,311 s each on 16 vCPUs (AMD EPYC, Intel Xeon).", "HSE06 single point, 4 runs (161 atoms): 416 to 1,036 s each on 16 vCPUs (AMD EPYC, Intel Xeon)."]}